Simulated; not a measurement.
{"material": "amorphous SiO₂/largely crystalline HfO₂ with an oxide layer of 50% W and 50% Yb, at 10.9×10¹⁴ cations/cm²", "family": "thinner and thicker dipole layers between amorphous silica and largely crystalline hafnia", "design": {"dopant": "Yb", "codopant": "W", "share": 50, "cations": 12}, "added_cations_1e14_per_cm2": {"W": 5.44, "Yb": 5.44}, "method": "Learned potentials made this structure. NEP89 quenched the two films, and PET-MAD relaxed them, and then, with every mass set to 25 u, melted the middle of the stack at 5000 K, held it at 3200 K for 4.5 ps, cooled it to 1400 K in 9 ps and then to 100 K, and relaxed it. r²SCAN in VASP at 420 eV (PAW, Γ point, dipole correction) then relaxed it for up to 12 steps, towards 0.12 eV/Å. Atoms tagged 0 stayed where the potentials put them, and those tagged 2 moved as one body. A threshold shift is the vacuum step of a blank, which is the same stack with a layer of HfO₂, less this stack's. The learned potential is poor for open 4f shells, so it melted Lu in place of Yb, and only the DFT relaxation tells the two apart. There Yb is trivalent, with its 4f electrons held in the core, so their levels are left out of the gap. Our DFT code has no PAW file of Eu, Gd or Yb with 4f in the core, so VASP calculated these cells. The undoped ones are our DFT code's. The blank's layer has as many cations as this one. What HSE06 adds to the blank is taken from a blank with eight. No cell was tested for whether bonds still join the silica to the hafnia.", "check_against_measurements": "At this dose the method failed its check. With La, Al and Y, mean shifts from the blank were 0.37 V off, where predicting no shift gives 0.29, though the three came out in the measured order. From the stack with no layer, which wasn't the check's zero, they were 0.20 V off. The measured values were interpolated or scaled from other doses, and the other elements and quantities are unchecked at this one. No measured shift was compared for W. No measured shift was compared for Yb.", "limits": "There is no silicon channel, gate metal or fixed charge, and the layer was put at the interface by hand. The potentials have no explicit long-range electrostatics. PET-MAD's energies favour large dipoles more than r²SCAN's do, so it probably exaggerates differences between layers. The slab's free faces can set its gap. The melt's height is fixed by an assumed volume for each oxide, which the added thickness mostly repeats.", "note": "This is one small glass. Its step scatters from glass to glass by 0.6 to 1.2 V, depending on the layer, so only the mean of many is a prediction. A state's shares are of its weight inside VASP's PAW spheres, and another division would give other shares.", "zero_of_the_shifts": "The blank only adds HfO₂ to HfO₂, which should shift nothing, yet its vacuum step lies 0.41 ± 0.05 V from that of the stack with no layer, for an unknown cause. So the zero of these shifts is unsure by about that much, and those from the blank were mostly more negative than the measured ones. This layer's mean shift is negative from the blank and positive from the stack with no layer, so the calculation doesn't show which way it moves a threshold.", "threshold_shift_of_all_cells_V": {"mean": -0.281, "standard_error": 0.092, "cells": 128, "mean_from_the_stack_with_no_layer": 0.129}, "r2SCAN": {"vacuum_step_hafnia_less_silica_eV": -0.342, "slab_gap_eV": 1.722, "highest_filled_state_shares": {"O": 0.95, "Si": 0.0, "Hf": 0.05, "Yb": 0.0, "W": 0.0}, "lowest_empty_state_shares": {"O": 0.24, "Si": 0.01, "Hf": 0.0, "Yb": 0.01, "W": 0.74}, "threshold_shift_V": -1.487, "largest_force_left_eV_per_angstrom": 0.927, "dopants": {"W": {"effective_coordination_number": 4.22, "oxygen_bond_angstrom": 1.819, "share_of_its_oxygens_on_Si": 0.26, "share_of_its_oxygens_on_Hf": 0.44}, "Yb": {"effective_coordination_number": 5.54, "oxygen_bond_angstrom": 2.221, "share_of_its_oxygens_on_Si": 0.5, "share_of_its_oxygens_on_Hf": 0.25}}, "Si_O_Si_bridges": 38, "oxygens_on_one_Si": 20, "O_O_bonds": 0}, "structure_from_the_learned_potentials": {"cell_angstrom": [10.5, 10.5, 32.0], "elements": "O Si O O O O Si O O O Si O O O Si O O Si O Si O Si O O O Si O Si Si O Si Si O O O O Si O O O O O Si O O O O O Si Si Si Si O O O O O O O O Si O O Si Si Si O O Si O Si O O Hf O Hf Hf Hf Hf O Hf O Hf Hf O O Hf O Hf O Hf O Hf O O Hf O O O Hf O Hf O O O O O O O O O O Hf O O O O O O O O O O O Hf Hf Hf O Hf O O Hf O O O O Hf O Hf O Hf O O O O Yb O O O O W O O O O O O O O O O Yb Yb O O W W O O O Yb Yb Yb W O O O O O W O W O", "tags": "010100001001101001000101011101000010001111011110110101011011111010010011112211221221121212112222111112212221122121222111122212211112121112222121111111111111111111111111111111111111111", "positions_angstrom": [[2.121, 7.28, 5.443], [6.52, 9.422, 9.936], [10.264, 1.556, 8.178], [9.668, 3.281, 18.301], [2.691, 8.242, 7.932], [8.355, 8.876, 6.998], [4.831, 10.38, 6.327], [0.05, 10.174, 6.217], [4.037, 1.195, 14.502], [6.27, 8.581, 8.565], [0.687, 0.964, 6.954], [2.848, 8.806, 11.905], [2.13, 1.41, 12.408], [10.127, 7.461, 5.814], [1.615, 7.754, 11.645], [0.096, 8.623, 8.23], [5.405, 4.219, 6.593], [5.768, 4.846, 10.187], [1.073, 3.748, 7.783], [0.381, 2.865, 8.937], [3.674, 9.359, 5.748], [9.26, 3.344, 11.458], [3.021, 3.514, 5.92], [5.278, 8.772, 10.791], [0.8, 4.905, 5.459], [5.272, 8.25, 17.144], [7.926, 7.391, 12.701], [2.336, 0.766, 18.232], [0.868, 6.426, 6.027], [6.107, 3.27, 10.068], [1.425, 3.586, 6.208], [3.498, 0.993, 8.549], [4.831, 1.484, 5.853], [4.603, 10.494, 7.919], [6.376, 0.598, 9.951], [6.742, 6.724, 6.836], [9.913, 8.779, 6.768], [4.023, 2.496, 8.151], [7.961, 9.186, 10.528], [1.489, 2.401, 10.024], [6.677, 1.002, 14.069], [8.884, 4.774, 12.107], [6.857, 8.356, 7.08], [4.506, 4.948, 11.261], [10.441, 2.804, 12.457], [9.739, 3.544, 9.902], [6.914, 5.733, 10.848], [1.055, 6.288, 7.645], [1.448, 2.725, 13.073], [7.66, 5.836, 12.31], [1.317, 7.613, 8.535], [5.146, 0.823, 13.41], [0.813, 2.128, 5.804], [0.514, 0.018, 10.9], [2.126, 0.716, 7.697], [5.038, 9.705, 13.169], [2.43, 3.952, 12.534], [6.137, 9.443, 6.084], [5.388, 1.715, 12.078], [1.545, 7.299, 10.094], [4.441, 8.604, 12.12], [8.026, 2.223, 11.467], [6.703, 5.392, 13.564], [5.452, 5.758, 7.206], [6.504, 1.917, 10.877], [3.242, 7.932, 6.415], [4.287, 6.706, 6.599], [3.186, 0.595, 10.091], [4.372, 2.923, 6.608], [5.309, 5.519, 8.813], [1.764, 0.997, 10.845], [1.109, 8.443, 15.342], [5.942, 2.958, 21.629], [0.914, 7.381, 20.43], [2.615, 3.354, 24.536], [4.365, 4.769, 25.022], [0.642, 4.577, 18.889], [9.638, 3.436, 22.349], [4.365, 10.016, 25.035], [6.119, 5.881, 24.741], [8.191, 7.005, 20.598], [9.614, 3.351, 24.54], [0.865, 4.766, 25.022], [2.774, 8.625, 22.465], [4.239, 7.535, 18.278], [2.614, 0.629, 24.739], [9.67, 9.929, 22.165], [4.364, 8.642, 26.507], [9.825, 1.74, 19.884], [7.861, 3.393, 26.494], [6.116, 8.967, 22.249], [5.752, 9.392, 18.252], [9.616, 2.1, 26.124], [2.614, 8.602, 24.552], [4.361, 3.397, 26.493], [0.866, 10.014, 25.035], [5.38, 0.22, 20.768], [6.8, 7.032, 22.177], [8.502, 3.068, 20.723], [4.023, 9.379, 19.553], [7.226, 5.277, 20.269], [7.867, 4.766, 25.025], [0.864, 6.2, 26.553], [4.216, 4.84, 17.548], [4.365, 0.958, 26.552], [6.112, 3.356, 24.538], [6.112, 8.604, 24.552], [4.454, 8.23, 21.12], [1.887, 6.536, 18.817], [0.866, 0.956, 26.554], [0.868, 3.395, 26.492], [4.496, 8.789, 15.853], [2.615, 7.347, 26.131], [4.286, 4.925, 22.807], [7.87, 6.2, 26.555], [9.615, 0.623, 24.744], [6.117, 0.629, 24.741], [0.782, 4.529, 22.901], [9.775, 7.965, 21.506], [9.986, 1.443, 22.014], [1.055, 9.681, 22.865], [9.616, 5.879, 24.737], [9.613, 8.6, 24.55], [4.365, 6.202, 26.551], [6.211, 5.044, 22.065], [7.864, 10.014, 25.037], [6.115, 2.104, 26.122], [0.54, 3.371, 20.615], [2.53, 4.359, 21.988], [7.797, 9.962, 22.88], [2.097, 6.693, 21.826], [2.616, 2.105, 26.121], [4.338, 9.783, 22.98], [2.614, 5.881, 24.737], [8.226, 7.548, 18.585], [3.329, 2.516, 21.564], [7.876, 9.872, 18.721], [7.865, 0.955, 26.557], [9.616, 7.347, 26.131], [0.865, 8.642, 26.507], [6.117, 7.35, 26.133], [1.667, 3.883, 17.256], [7.86, 8.641, 26.508], [3.928, 4.927, 14.451], [8.699, 2.487, 15.683], [6.545, 7.315, 14.311], [4.822, 5.636, 20.24], [8.002, 4.609, 22.874], [2.128, 9.03, 20.477], [7.582, 4.98, 17.226], [3.58, 5.362, 12.774], [0.556, 0.389, 15.697], [1.53, 2.857, 14.679], [2.842, 1.465, 16.855], [7.967, 1.326, 18.934], [7.254, 8.86, 20.453], [7.176, 0.304, 16.721], [9.14, 9.748, 14.114], [0.824, 1.248, 18.463], [2.178, 6.459, 12.53], [6.442, 7.311, 16.573], [3.445, 3.33, 16.001], [9.413, 9.514, 11.894], [9.533, 10.186, 20.109], [5.818, 2.806, 16.219], [10.102, 9.347, 15.566], [4.818, 1.976, 20.67], [4.663, 7.167, 12.908], [10.012, 5.936, 20.049], [8.739, 7.357, 15.48], [0.277, 2.435, 16.506], [7.423, 3.542, 18.96], [2.839, 10.09, 15.61], [7.1, 1.712, 15.692], [0.225, 8.037, 12.281], [5.293, 2.719, 19.126], [2.637, 9.704, 17.84], [10.088, 5.894, 17.404], [3.35, 0.894, 19.494], [8.47, 6.505, 17.071], [9.338, 9.42, 17.23], [3.677, 5.766, 18.924], [2.602, 4.514, 19.901]]}, "structure_after_r2SCAN": {"cell_angstrom": [10.5, 10.5, 32.0], "elements": "O Si O O O O Si O O O Si O O O Si O O Si O Si O Si O O O Si O Si Si O Si Si O O O O Si O O O O O Si O O O O O Si Si Si Si O O O O O O O O Si O O Si Si Si O O Si O Si O O Hf O Hf Hf Hf Hf O Hf O Hf Hf O O Hf O Hf O Hf O Hf O O Hf O O O Hf O Hf O O O O O O O O O O Hf O O O O O O O O O O O Hf Hf Hf O Hf O O Hf O O O O Hf O Hf O Hf O O O O Yb O O O O W O O O O O O O O O O Yb Yb O O W W O O O Yb Yb Yb W O O O O O W O W O", "tags": "010100001001101001000101011101000010001111011110110101011011111010010011112211221221121212112222111112212221122121222111122212211112121112222121111111111111111111111111111111111111111", "positions_angstrom": [[2.121, 7.28, 5.443], [6.671, 9.474, 9.886], [10.264, 1.556, 8.178], [10.07, 3.016, 18.034], [2.691, 8.242, 7.932], [8.355, 8.876, 6.998], [4.831, 10.38, 6.327], [0.05, 10.174, 6.217], [4.463, 1.578, 14.448], [6.27, 8.581, 8.565], [0.687, 0.964, 6.954], [2.9, 8.742, 11.652], [2.224, 1.384, 12.369], [10.127, 7.461, 5.814], [1.689, 7.658, 11.605], [0.096, 8.623, 8.23], [5.405, 4.219, 6.593], [5.957, 4.883, 10.121], [1.073, 3.748, 7.783], [0.381, 2.865, 8.937], [3.674, 9.359, 5.748], [9.426, 3.442, 11.458], [3.021, 3.514, 5.92], [5.499, 9.031, 10.942], [0.8, 4.905, 5.459], [5.728, 8.01, 16.981], [8.047, 7.478, 12.608], [2.791, 0.527, 18.029], [0.868, 6.426, 6.027], [6.36, 3.326, 9.988], [1.425, 3.586, 6.208], [3.498, 0.993, 8.549], [4.831, 1.484, 5.853], [4.603, 10.494, 7.919], [6.625, 0.655, 9.83], [6.742, 6.724, 6.836], [9.913, 8.779, 6.768], [4.023, 2.496, 8.151], [8.126, 9.161, 10.397], [1.473, 2.337, 10.014], [6.894, 0.563, 13.882], [8.983, 4.855, 12.098], [6.857, 8.356, 7.08], [4.774, 4.994, 11.253], [10.678, 3.004, 12.405], [9.81, 3.649, 9.878], [7.128, 5.832, 10.658], [1.055, 6.288, 7.645], [1.683, 2.777, 12.997], [7.768, 5.934, 12.169], [1.317, 7.613, 8.535], [5.35, 0.926, 13.319], [0.813, 2.128, 5.804], [0.571, -0.058, 10.941], [2.126, 0.716, 7.697], [4.624, 9.933, 13.194], [2.778, 3.913, 12.479], [6.137, 9.443, 6.084], [5.653, 1.739, 11.974], [1.478, 7.207, 10.074], [4.441, 8.738, 12.075], [8.243, 2.271, 11.456], [6.697, 5.481, 13.328], [5.452, 5.758, 7.206], [6.762, 1.961, 10.777], [3.242, 7.932, 6.415], [4.287, 6.706, 6.599], [3.219, 0.573, 10.083], [4.372, 2.923, 6.608], [5.309, 5.519, 8.813], [1.792, 0.947, 10.838], [1.73, 8.24, 15.008], [6.371, 2.632, 21.524], [1.36, 7.145, 20.196], [3.094, 3.117, 24.237], [4.845, 4.532, 24.723], [1.027, 4.321, 18.688], [10.072, 3.165, 22.037], [4.844, 9.779, 24.736], [6.599, 5.644, 24.442], [8.636, 6.7, 20.349], [10.093, 3.114, 24.241], [1.344, 4.529, 24.723], [3.229, 8.383, 22.202], [4.664, 7.274, 18.049], [3.094, 0.392, 24.44], [10.121, 9.666, 21.937], [4.843, 8.405, 26.208], [10.201, 1.456, 19.618], [8.341, 3.156, 26.196], [6.583, 8.678, 21.979], [6.187, 9.152, 18.074], [10.095, 1.863, 25.825], [3.094, 8.366, 24.253], [4.841, 3.16, 26.194], [1.346, 9.777, 24.736], [5.836, -0.065, 20.534], [7.237, 6.733, 21.891], [8.842, 2.715, 20.417], [4.482, 9.141, 19.342], [7.675, 4.978, 19.945], [8.346, 4.529, 24.726], [1.344, 5.964, 26.254], [4.667, 4.564, 17.335], [4.845, 0.72, 26.253], [6.592, 3.119, 24.239], [6.592, 8.367, 24.253], [4.901, 7.96, 20.868], [2.296, 6.289, 18.584], [1.345, 0.719, 26.255], [1.347, 3.158, 26.194], [5.04, 8.575, 15.622], [3.095, 7.11, 25.832], [4.79, 4.699, 22.555], [8.35, 5.963, 26.256], [10.094, 0.386, 24.445], [6.597, 0.392, 24.442], [1.228, 4.253, 22.611], [10.214, 7.732, 21.22], [10.39, 1.172, 21.737], [1.52, 9.444, 22.59], [10.096, 5.642, 24.438], [10.093, 8.363, 24.251], [4.845, 5.965, 26.252], [6.692, 4.739, 21.756], [8.343, 9.777, 24.738], [6.595, 1.867, 25.823], [0.879, 3.08, 20.324], [3.018, 4.148, 21.807], [8.246, 9.685, 22.608], [2.543, 6.466, 21.599], [3.096, 1.868, 25.822], [4.809, 9.531, 22.7], [3.093, 5.644, 24.438], [8.69, 7.28, 18.334], [3.738, 2.3, 21.354], [8.414, 9.515, 18.485], [8.345, 0.718, 26.258], [10.096, 7.11, 25.832], [1.345, 8.405, 26.208], [6.596, 7.112, 25.834], [2.071, 3.642, 17.126], [8.34, 8.404, 26.21], [4.149, 5.005, 14.45], [9.265, 1.803, 15.412], [6.647, 7.359, 14.23], [5.259, 5.375, 20.011], [8.487, 4.376, 22.565], [2.578, 8.776, 20.215], [8.022, 4.71, 16.847], [3.836, 5.41, 12.756], [1.135, 0.12, 15.485], [1.808, 2.838, 14.594], [3.242, 1.279, 16.666], [8.459, 0.986, 18.452], [7.71, 8.562, 20.196], [7.833, -0.57, 16.373], [9.507, 9.678, 14.139], [1.262, 0.948, 18.275], [2.355, 6.396, 12.45], [6.89, 7.069, 16.383], [3.726, 3.219, 15.818], [9.49, 9.357, 11.91], [9.94, 9.922, 19.878], [6.684, 2.087, 16.416], [10.666, 9.048, 15.396], [5.247, 1.704, 20.511], [4.756, 7.323, 12.878], [10.452, 5.683, 19.834], [9.289, 7.169, 15.275], [0.724, 2.127, 16.355], [7.839, 3.223, 18.557], [3.312, 9.932, 15.376], [7.705, 0.976, 15.508], [0.358, 7.936, 12.354], [5.724, 2.519, 19.005], [3.161, 9.488, 17.575], [10.53, 5.598, 17.181], [3.786, 0.64, 19.306], [8.93, 6.241, 16.803], [10.136, 9.07, 17.13], [4.089, 5.502, 18.712], [2.985, 4.302, 19.73]]}, "run_times": ["melt and quench of 2 cells with the learned potential PET-MAD, 64 runs (183 atoms): 2,363 to 5,221 s each on 4 vCPUs (AMD EPYC, Intel Xeon).", "r²SCAN relaxation in VASP, 128 runs (183 atoms): 1,918 to 6,652 s each on 16 vCPUs (AMD EPYC, Intel Xeon).", "HSE06 single point in VASP, 4 runs (183 atoms): 1,917 to 3,871 s each on 16 vCPUs (AMD EPYC)."]}